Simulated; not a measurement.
{"formula": "Gd3Mg3AuTl2", "space_group": "P-62m", "property": "relaxed structure and formation energy", "method": {"name": "r²SCAN", "program": "our DFT code", "known_error": "On alloys and other crystals with few anions or none in our tests, it missed measured formation enthalpies by 0.05 eV per atom and volumes by 1.5% on average. Its competing phases and elements may have used any of our builds. Put on one zero, their energies agreed within 0.13 meV per atom in nine of ten, but about one magnetic run in fifty ended in another state."}, "notes": ["A learned potential took the relaxation's first steps, and DFT finished it. No distortion of lower symmetry was looked for, except any that an order of spins or orbitals brings, so the crystal may be unstable against one.", "The values with spin–orbit coupling rest on a further run, with no atom moved and the spins started along c. All the others leave it out. In our tests on six compounds, our DFT code and VASP differed by 0.01 eV per atom on average in the coupling's effect on the formation energy.", "The hull is built from a list of measured and predicted phases of these elements, in the same method. Most of those were relaxed by a learned potential and then loosely by DFT, which in a few left the potential's cell as it was.", "In our tests the cohesive energies of 22 transition metals missed by 0.4 eV per atom on average, and a compound carries its elements' errors in proportion.", "Without spin–orbit coupling, which lowers free atoms of Tl, Pb, Bi and Po, the cohesive energy is too high.", "The states at the Fermi level are averaged over about 0.1 eV.", "Our list of phases has no other structure of this formula, so none was compared.", "r²SCAN can choose the wrong magnetic order in a metal."], "structure": {"cell": {"a": 7.567, "c": 4.521}, "sites": [["Gd", "3f", 0.4085, 0, 0], ["Mg", "3g", 0.7656, 0, 0.5], ["Au", "1a", 0, 0, 0], ["Tl", "2d", "1/3", "2/3", 0.5]], "relaxed_in": "r²SCAN", "before_relaxation": {"source": "a calculated one from the Open Quantum Materials Database", "space_group": "P-62m", "cell": {"a": 7.592, "c": 4.485}, "sites": [["Gd", "3f", 0.4073, 0, 0], ["Mg", "3g", 0.7633, 0, 0.5], ["Au", "1a", 0, 0, 0], ["Tl", "2d", "1/3", "2/3", 0.5]]}}, "values": {"formation_energy_eV_per_atom": -0.521, "energy_above_hull_meV_per_atom": 0, "cohesive_energy_eV_per_atom": 3.28, "band_gap_eV": 0.0, "states_at_fermi_level_per_eV_per_atom": 0.42, "unenhanced_sommerfeld_coefficient_mJ_per_K2_per_mol_of_atoms": 1.0, "density_g_per_cm3": 8.52, "volume_Å3_per_atom": 24.91, "magnetic_order": "antiferromagnetic", "kind_of_order_is_decided_in_this_method": true, "net_moment_μB_per_formula_unit": 0.0, "formation_energy_with_spin_orbit_eV_per_atom": -0.566, "band_gap_with_spin_orbit_eV": 0.0, "states_at_fermi_level_with_spin_orbit_per_eV_per_atom": 0.49, "dimensions_of_bonding": 3, "is_polar": false, "nearest_neighbours_Å": {"Mg–Au": 2.87, "Mg–Tl": 2.97, "Gd–Au": 3.09}, "neighbours": {"Gd": "1 Au at 3.09 Å, 4 Tl at 3.22 Å and 6 Mg (4 at 3.51 and 2 at 3.52 Å)", "Mg": "2 Au at 2.87 Å, 2 Tl at 2.97 Å, 2 Mg at 3.07 Å and 6 Gd (4 at 3.51 and 2 at 3.52 Å)", "Au": "6 Mg at 2.87 Å and 3 Gd at 3.09 Å", "Tl": "3 Mg at 2.97 Å and 6 Gd at 3.22 Å"}, "shortest_distances_of_other_pairs_Å": {"Gd–Gd": 3.97}, "lowest_mixture_of_other_formulas": [{"formula": "GdMgTl", "space_group": "P-62m", "share_of_atoms": 0.667, "formation_energy_eV_per_atom": -0.415, "structure_is_from": "the Materials Project"}, {"formula": "GdMgAu", "space_group": "P-62m", "share_of_atoms": 0.333, "formation_energy_eV_per_atom": -0.691, "structure_is_from": "the Materials Project"}], "energy_above_that_mixture_meV_per_atom": -14}, "notes_on_the_results": {"notes": ["The formation energy is relative to ferromagnetic hcp Gd, hcp Mg, fcc Au and hcp Tl."]}, "run_times": {"relaxation_and_ground_state": ["The learned potential PET-OMat, first guess at the structure, which DFT may not use (9 atoms): 13 s on 4 vCPUs (AMD EPYC).", "Our DFT code, r²SCAN single point, 7 runs (9 atoms, spin-polarised): from 14 s (45 k-points) to 71 s (539 k-points) on 4 vCPUs (Intel Xeon), summing to 3.9 min.", "Our DFT code, r²SCAN single point, 7 runs (18 atoms, spin-polarised): from 38 s (180 k-points, light settings) to 94 s (240 k-points) on 16 vCPUs (Intel Xeon), summing to 6.7 min.", "Our DFT code, r²SCAN relaxation, 2 runs (9 atoms, spin-polarised, 5 steps): 20 s (200 k-points) and 33 s (539 k-points) on 16 vCPUs (Intel Xeon).", "Our DFT code, r²SCAN single point with band energies (18 atoms, 240 k-points, bands at 164 k-points, spin-polarised): 3.5 min on 16 vCPUs (Intel Xeon).", "Our DFT code, r²SCAN single point with density of states (18 atoms, 48 k-points, 384-point k-mesh for the density of states, spin-polarised): 84 s on 16 vCPUs (Intel Xeon).", "Our DFT code, r²SCAN+SOC single point with density of states (18 atoms, 48 k-points, 384-point k-mesh for the density of states): 4.6 min on 16 vCPUs (Intel Xeon).", "Together these used 4.8 vCPU-hours."]}}